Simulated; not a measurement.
{"formula": "Er2Ru2O7", "space_group": "Fd-3m", "property": "band gap and magnetic moments under pressure", "method": {"name": "r²SCAN, from cells of slightly less and more volume with the shape and atoms relaxed, at 0 K", "program": "our DFT code", "known_error": "In our tests of r²SCAN on nine mostly stiff crystals without moments, the gap's dE/d ln V was on average 1.0 eV from the measured one and its dE/dP 7 meV per GPa, though a soft crystal's error per GPa can be many times that, and those tests say nothing of a magnet's slopes; none of those tests used our PAW files with 4f in the core."}, "notes": ["With 4f held in the core, the band edges are those of the other electrons, and the real crystal may have a 4f level between them.", "The remaining notes are on the crystal's structure and ground state.", "Er is calculated as trivalent, with its 4f electrons held in the core, so their moment and levels are left out. Its PAW file is pslibrary's, regenerated with an added f projector that was set by agreement with VASP.", "r²SCAN can choose the wrong magnetic order, or give one to a crystal that really has none."], "caution": "Some of these results are doubtful; see the notes after them.", "structure": {"origin_choice": 2, "cell": {"a": 10.08}, "sites": [["Er", "16c", 0, 0, 0], ["Ru", "16d", 0.5, 0.5, 0.5], ["O", "8a", 0.125, 0.125, 0.125], ["O", "48f", 0.4118, 0.125, 0.125]], "relaxed_in": "r²SCAN", "starting_structure": "a measured one from the Crystallography Open Database"}, "values": {"gap_slope_with_pressure_meV_per_GPa": -3.9, "gap_slope_with_log_volume_eV": 0.83, "least_direct_gap_slope_with_log_volume_eV": 0.84, "log_moment_slope_with_log_volume": 0.37, "hydrostatic_bulk_modulus_GPa": 216}, "ground_state": {"method": "r²SCAN", "program": "our DFT code", "energy_above_hull_meV_per_atom": 0, "band_gap_eV": 0.12, "magnetic_order_without_4f_moments": "antiferromagnetic", "kind_of_order_is_decided_in_this_method": false}, "notes_on_the_results": {"notes": ["With 1% less and more volume (steps of 0.01 in ln V), and the shape and atoms relaxed, in the same magnetic order, the pressure changes by +2.21 and −2.12 GPa, which is a bulk modulus of 216 GPa.", "The r²SCAN gap changes by −9 meV when squeezed and by +8 meV when stretched, so dE/d ln V is 0.83 eV and dE/dP is −3.9 meV per GPa.", "The least direct gap changes by −8 meV when squeezed and by +8 meV when stretched, so its dE/d ln V is 0.84 eV and its dE/dP is −3.9 meV per GPa.", "The integral of the spin density's size, which is 0.32 μB per atom, changes by −0.37% when squeezed and by +0.36% when stretched, so d ln m/d ln V is 0.37.", "A slope of under 1 eV in the volume is within the method's error, so even its sign is unsure.", "The remaining notes are on the crystal's structure and ground state.", "The magnetic order is undecided, since the states that were compared may fill their orbitals differently.", "In its magnetic order, a distortion shifts atoms by up to 0.02 Å, which is averaged out in the structure that is given.", "Without a U, the gap in r²SCAN of a compound with moments on an open d shell can be several times too narrow.", "The ground state leaves out spin–orbit coupling, which is strong on Ru, and can change or remove the moments, and with them the order and any gap."]}, "run_times": {"this_property": ["Our DFT code, r²SCAN relaxation in a fixed cell, 5 runs (44 atoms, 72 k-points, spin-polarised): from 42 s (1 step) to 92 s (4 steps) on 16 vCPUs (AMD EPYC), summing to 6.0 min.", "Our DFT code, r²SCAN single point with band energies, 3 runs (44 atoms, 72 k-points, bands at 48 k-points, spin-polarised): 94 s to 1.9 min each on 16 vCPUs (AMD EPYC), summing to 5.1 min.", "Together these used 3.0 vCPU-hours."]}}